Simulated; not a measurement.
{"property": "local vibrational modes of a defect", "host": "bulk 2H-WSe₂", "formula": "WSe2", "defect": "N on a site of Se paired with P on a site of Se", "symbol": "N_Se–P_Se", "charge": "0", "space_group_of_the_host": "P6_3/mmc", "series": ["Local modes of N on a site of Se paired with another defect, in bulk 2H-WSe₂", "Local modes of N_Se–P_Se in bulk 2H-WSe₂, by charge", "Local modes of N_Se–P_Se(0) across hosts"], "method": "Every value is calculated by DFT, and not measured, in the plane-wave PAW program VASP 6.6.1, and is in the meta-GGA r²SCAN unless it's under another method's name. The cell has 72 sites, on the measured lattice (Schutte et al., Journal of Solid State Chemistry, 1987, doi:10.1016/0022-4596(87)90057-0), with one mean-value k-point, a cutoff of 500 eV and the PAW files N_GW_new, P_GW, Se_GW and W_sv_GW. Each run began with a rough one in PBEsol. The form and spin that it starts from were the lowest at this charge in HSE06, in a search of many sites, shapes and spins in our DFT code, on an earlier build, in which this charge is stable for some Fermi levels. That leaves out states whose carrier spreads into the host's bands. Such a search misses a lower form in about 4% of cases. r²SCAN relaxed that start, and moved each light atom (N#2 and P#1) by ±0.02 Å along three axes. The other force constants began as the perfect supercell's in r²SCAN, with guessed springs for new bonds. Those that a local mode needs were then calculated, by further moves along it, until at least 95% of it lay along calculated moves. That analysis is by our own code. To compare methods, the screened hybrid HSE06 and the GGAs PBEsol and RPBE were each set to relax the defect in that cell, and to move it there along the highest of those modes, up to three (only the highest of a degenerate set), allowing for a small change in their shape. All keep that one lattice. Each method's own would change its values. There is no dispersion term, spin–orbit coupling, temperature or zero-point expansion of the lattice.", "lab_check": "For modes of heavier atoms, r²SCAN passed a check against 45 measured lines in semiconductors, with none in an oxide. It found no mode for one. Its harmonic values of the rest were 2.0% off on average and 9% at worst, and its changes between defects in one host were 8% off, with the right sign in 269 of the 270 that were over 3%. HSE06 was about 2% off, and PBEsol and RPBE 3 to 4% too low. Over both H and heavier atoms, 45 isotope shifts were 4.6% off. Most of the measured lines were read in abstracts, reviews and tables, and no mode in a gap of the host's bands was among them.", "known_error": "In 95 defects in oxides, nitrides and other crystals with wide gaps, a cell of about twice this size changed local modes by 0.5% on average and 2.6% at most, but for one that relaxed otherwise. A 2×2×2 k-mesh changed those of about 120 defects by 0.2% on average and 3% at most. Harder PAW files at 950 eV changed 115 defects' modes by 0.5% on average and 7% at most. Moving every atom changed three defects' by at most 0.2%. A mode near a band's edge can count as local in one cell and not in another, and one can be missed if it's weakly localised, above all in a gap, or if it lies mostly on a displaced neighbour. Under 1,000 cm⁻¹ HSE06's values, which come from its forces, are now and then rough. ", "definitions": "A local mode here lies outside the perfect crystal's phonon bands (over 1% above their top, or in a gap and 2.5% clear of them), and has at least 30% of its kinetic energy on the light atoms and their neighbours. The defect's other atoms may have modes of their own, which are given apart, and only where they were calculated and lie over 2% above the bands. The point group is that of the atoms within about 3 Å of the defect, to 0.05 Å. Modes that it makes degenerate are given as one, at their mean, since the cell's shape and its k-points can split them, and can lower the point group too. Wavenumbers are harmonic unless they're called anharmonic, and are for each element's commonest isotope. Whether a mode shows in infrared absorption or Raman scattering isn't calculated. A light atom's force constants and own wavenumbers are with every other atom held, along its three principal axes, and aren't lines of a spectrum. Its quartiles are those of the wavenumbers among which its kinetic energy along that axis is shared once all atoms move. Inside the host's bands these are rough, since they rest mostly on the perfect crystal's force constants, and are no sharp lines. A small v is a vacancy.", "structure_in_r²SCAN": {"shape": "One P lies on a 3-fold site of Se, with 3 W at 2.41 to 2.42 Å. One N lies 0.73 Å from a 3-fold site of Se, with 3 W at 1.98 to 2.01 Å. Those two atoms are 3.27 Å apart.", "point_group": "C1", "atoms_Å": {"P#1": "0.000 0.000 0.000", "N#2": "1.604 -2.786 -0.603", "W#3": "1.578 -1.031 -1.519", "W#4": "3.124 -3.680 -1.533", "W#5": "0.075 -3.696 -1.549", "W#6": "-1.663 -0.879 -1.499", "W#7": "-0.032 1.894 -1.485"}, "largest_force_left_eV/Å": 0.006}, "electrons_in_r²SCAN": {"net_spin_μB": 0, "least_gap_within_one_spin_at_the_k_point_eV": 0.59, "energies_of_other_net_spins_above_it_unrelaxed_eV": {"2 μB": 0.49}}, "top_of_the_host's_phonon_bands_in_r²SCAN": "313 cm⁻¹, from the force constants of a perfect cell of 120 sites. Those lack the long-range field of the longest longitudinal optical waves, which may lie higher, or in a gap. Without that field a gap among the optical bands can also close, and a mode in it then isn't listed.", "local_modes": [{"r²SCAN_wavenumber_cm⁻¹": 609, "degeneracy": 1, "lies": "95% above the host's phonon bands", "shares_of_its_kinetic_energy": {"N#2": 0.97}, "moves_for_a_longest_of_1": {"N#2": "0.12 -0.98 0.14"}, "changes_of_bonds_with_those_moves": {"N#2–W#3": 0.98, "N#2–W#4": -0.48, "N#2–W#5": -0.29}, "direction_of_N#2's_move": "82° from the c axis", "isotopes_in_r²SCAN": [{"change": "¹⁵N in place of ¹⁴N at N#2", "wavenumber_cm⁻¹": 589, "shift_cm⁻¹": -19.9}], "by_method_cm⁻¹": {"r²SCAN": 609, "HSE06": 619, "PBEsol": 608, "RPBE": 592}, "methods'_range_as_%_of_their_mean": 4.3}, {"r²SCAN_wavenumber_cm⁻¹": 598, "degeneracy": 1, "lies": "91% above the host's phonon bands", "shares_of_its_kinetic_energy": {"N#2": 0.94, "W#4": 0.02}, "moves_for_a_longest_of_1": {"N#2": "-0.28 0.11 0.95"}, "changes_of_bonds_with_those_moves": {"N#2–W#3": 0.37, "N#2–W#4": 0.75, "N#2–W#5": 0.31}, "direction_of_N#2's_move": "17° from the c axis", "isotopes_in_r²SCAN": [{"change": "¹⁵N in place of ¹⁴N at N#2", "wavenumber_cm⁻¹": 579, "shift_cm⁻¹": -19.0}], "by_method_cm⁻¹": {"r²SCAN": 598, "HSE06": 609, "PBEsol": 585, "RPBE": 578}, "methods'_range_as_%_of_their_mean": 5.2}, {"r²SCAN_wavenumber_cm⁻¹": 567, "degeneracy": 1, "lies": "81% above the host's phonon bands", "shares_of_its_kinetic_energy": {"N#2": 0.96, "W#5": 0.02}, "moves_for_a_longest_of_1": {"N#2": "0.96 0.16 0.25"}, "changes_of_bonds_with_those_moves": {"N#2–W#4": -0.56, "N#2–W#5": 0.95}, "direction_of_N#2's_move": "75° from the c axis", "isotopes_in_r²SCAN": [{"change": "¹⁵N in place of ¹⁴N at N#2", "wavenumber_cm⁻¹": 549, "shift_cm⁻¹": -18.5}], "by_method_cm⁻¹": {"r²SCAN": 567, "HSE06": 569, "PBEsol": 564, "RPBE": 550}, "methods'_range_as_%_of_their_mean": 3.3}, {"r²SCAN_wavenumber_cm⁻¹": 367, "degeneracy": 1, "lies": "17% above the host's phonon bands", "shares_of_its_kinetic_energy": {"P#1": 0.86, "W#6": 0.09, "W#7": 0.03}, "moves_for_a_longest_of_1": {"P#1": "0.61 -0.03 0.79", "N#2": "-0.01 -0.02 -0.07", "W#6": "-0.09 -0.03 -0.09", "W#7": "-0.02 0.05 -0.05"}, "changes_of_bonds_with_those_moves": {"P#1–W#6": 1.04, "P#1–W#7": 0.59}, "direction_of_P#1's_move": "38° from the c axis"}, {"r²SCAN_wavenumber_cm⁻¹": 348, "degeneracy": 1, "lies": "11% above the host's phonon bands", "shares_of_its_kinetic_energy": {"P#1": 0.88, "W#7": 0.08, "W#6": 0.03}, "moves_for_a_longest_of_1": {"P#1": "-0.20 -0.97 0.12", "N#2": "0.02 -0.06 -0.02", "W#6": "0.04 0.05 0.03", "W#7": "0.00 0.10 -0.07"}, "changes_of_bonds_with_those_moves": {"P#1–W#6": -0.49, "P#1–W#7": 0.95, "P#1–W#3": -0.23}, "direction_of_P#1's_move": "83° from the c axis"}, {"r²SCAN_wavenumber_cm⁻¹": 346, "degeneracy": 1, "lies": "11% above the host's phonon bands", "motion": "It mainly stretches W#3–P#1.", "shares_of_its_kinetic_energy": {"P#1": 0.87, "W#3": 0.09}, "moves_for_a_longest_of_1": {"P#1": "-0.78 0.23 0.58", "N#2": "-0.02 0.03 -0.05", "W#3": "0.09 -0.06 -0.08"}, "changes_of_bonds_with_those_moves": {"P#1–W#7": 0.2, "P#1–W#3": 1.11}, "direction_of_P#1's_move": "54° from the c axis"}, {"r²SCAN_wavenumber_cm⁻¹": 164, "degeneracy": 1, "lies": "in the gap between the host's phonon bands, from 147 to 175 cm⁻¹", "motion": "It's mostly a motion of other atoms, with under a tenth of its kinetic energy on N#2 and P#1.", "shares_of_its_kinetic_energy": {"W#4": 0.23, "W#3": 0.23, "W#5": 0.17}, "moves_for_a_longest_of_1": {"P#1": "-0.14 0.17 0.30", "N#2": "0.10 0.12 -0.93", "W#3": "-0.13 0.99 -0.01", "W#4": "0.88 -0.47 -0.09", "W#5": "-0.77 -0.39 -0.04", "W#6": "0.07 -0.02 0.05", "W#7": "0.13 -0.09 0.00"}, "changes_of_bonds_with_those_moves": {"N#2–W#3": 0.34, "N#2–W#4": 0.47, "N#2–W#5": 0.47, "P#1–W#3": -0.15}}], "light_atoms_in_r²SCAN": [{"atom": "N#2", "neighbours_Å": {"W#3": 1.979, "W#4": 1.994, "W#5": 2.015}, "principal_axes": [{"axis": "0.14 -0.99 0.05", "force_constant_eV/Å²": 18.5, "own_wavenumber_cm⁻¹": 599, "quartiles_cm⁻¹": [610, 610, 610]}, {"axis": "-0.34 0.00 0.94", "force_constant_eV/Å²": 17.4, "own_wavenumber_cm⁻¹": 582, "quartiles_cm⁻¹": [600, 600, 600]}, {"axis": "0.93 0.15 0.34", "force_constant_eV/Å²": 16.0, "own_wavenumber_cm⁻¹": 557, "quartiles_cm⁻¹": [570, 570, 570]}]}, {"atom": "P#1", "neighbours_Å": {"W#6": 2.405, "W#7": 2.407, "W#3": 2.421}, "principal_axes": [{"axis": "-0.69 0.06 -0.72", "force_constant_eV/Å²": 13.7, "own_wavenumber_cm⁻¹": 347, "quartiles_cm⁻¹": [370, 370, 370]}, {"axis": "0.00 1.00 0.09", "force_constant_eV/Å²": 12.6, "own_wavenumber_cm⁻¹": 332, "quartiles_cm⁻¹": [350, 350, 350]}, {"axis": "0.73 0.06 -0.69", "force_constant_eV/Å²": 12.3, "own_wavenumber_cm⁻¹": 329, "quartiles_cm⁻¹": [350, 350, 350]}]}], "bonds_by_method_Å": {"mean from N#2 to W#3, W#4 and W#5": {"r²SCAN": 1.996, "HSE06": 1.987, "PBEsol": 1.994, "RPBE": 2.009}, "mean from P#1 to W#6, W#7 and W#3": {"r²SCAN": 2.411, "HSE06": 2.409, "PBEsol": 2.418, "RPBE": 2.428}}, "host_crystal": {"primitive_cell_Å": ["3.2820 0.0000 0.0000", "-1.6410 2.8423 0.0000", "0.0000 0.0000 12.9600"], "supercell_matrices": {"72 sites": [[-2, 2, 0], [-4, -2, 0], [1, 0, 1]]}}, "run_times": ["r²SCAN relaxation, force constants and local modes, in VASP, in the small cell (72 atoms): 2,947 s on 32 vCPUs (AMD EPYC).", "HSE06 relaxation and displacements, in VASP, in the small cell (72 atoms): 4,938 s on 32 vCPUs (AMD EPYC).", "PBEsol relaxation and displacements, in VASP, in the small cell (72 atoms): 636 s on 16 vCPUs (AMD EPYC).", "RPBE relaxation and displacements, in VASP, in the small cell (72 atoms): 604 s on 16 vCPUs (Intel Xeon).", "r²SCAN single point at another spin, in VASP, in the small cell (72 atoms): 214 s on 32 vCPUs (AMD EPYC)."]}